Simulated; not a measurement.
{"formula": "LiH", "space_group": "Fm-3m", "property": "relaxed structure and ground state", "method": {"name": "r²SCAN", "program": "VASP 6.6.1", "in_general": "The crystal is relaxed with density functional theory in VASP, a plane-wave PAW code, using r²SCAN, a meta-GGA functional, with spin. DFT starts from a learned potential's guess (PET-MAD or PET-OMat) where that lies near the starting structure, and from the starting structure too where the guess goes far. A few collinear magnetic orders are tried wherever a moment survives, and the relaxation keeps the starting symmetry unless such an order lowers it. All this is at 0 K, for perfectly ordered crystals, without zero-point energy, spin–orbit coupling, a Hubbard U or long-range dispersion forces. VASP gives the energies, forces and stresses, and our own optimiser moves the atoms and the cell, with the stress corrected for the finite cutoff."}, "values": {"volume_Å3_per_atom": 8.07, "density_g_per_cm3": 0.82, "formation_energy_eV_per_atom": -0.471, "cohesive_energy_eV_per_atom": 2.43, "band_gap_eV": 3.64, "least_direct_gap_eV": 3.64, "magnetic_order": "none"}, "structure": {"cell": {"a": 4.011}, "sites": [["Li", "4a", 0, 0, 0], ["H", "4b", 0.5, 0.5, 0.5]], "relaxed_in": "r²SCAN", "starting_structure": "a measured one, of the deuterated compound, from the Crystallography Open Database", "before_relaxation": {"space_group": "Fm-3m", "cell": {"a": 4.074}, "sites": [["Li", "4a", 0, 0, 0], ["H", "4b", 0.5, 0.5, 0.5]]}}, "measured": ["Measured at an unlisted temperature: a = 4.074 Å (Wu et al., Acta Crystallographica B, 2007; COD 2102764). That crystal had deuterium in place of hydrogen. The relaxed volume is 4.6% smaller."], "notes_on_the_results": {"notes": ["Relaxed LiH: space group Fm-3m, 2 atoms in the primitive cell, 8.07 Å³ per atom, 0.82 g/cm³", "Neighbours: Li has 6 H at 2.01 Å [LiH₆ octahedron]. H has 6 Li at 2.01 Å. The shortest Li–Li distance is 2.84 Å.", "Formation energy: −0.471 eV per atom, from bcc Li (space group Im-3m) and H₂ molecules.", "Cohesive energy: 2.43 eV per atom, from free atoms. The elements' own are Li 1.58, H 2.33.", "Magnetism: no moments survive from a start with parallel spins.", "Band gap (r²SCAN): 3.64 eV, direct, at X."]}, "run_times": {"this_calculation": ["VASP, r²SCAN single point, 2 runs (2 atoms): 16 s (11×11×11 k-mesh) and 18 s (7×7×7 k-mesh, spin-polarised, light settings) on 4 vCPUs (AMD EPYC).", "The learned potential PET-OMat, finite-difference Hessian to precondition DFT's relaxation (2 atoms): 9 s on 4 vCPUs (AMD EPYC).", "VASP, r²SCAN relaxation (2 atoms, 7×7×7 k-mesh, 3 steps): 34 s on 4 vCPUs (AMD EPYC).", "VASP, r²SCAN single point with band energies (2 atoms, 8×8×8 k-mesh, bands at 145 k-points): 24 s on 4 vCPUs (AMD EPYC).", "Together these used 6.7 vCPU-minutes."]}}